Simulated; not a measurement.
{"formula": "YScCu2Ge2", "space_group": "P-3m1", "property": "relaxed structure and formation energy", "method": {"name": "r²SCAN", "program": "dft", "known_error": "On alloys and other crystals with few anions or none in our tests, it missed measured formation enthalpies by 0.05 eV per atom and volumes by 1.5% on average. Its competing phases and elements may have used one too. Put on one zero, their energies agreed within 0.13 meV per atom in nine of ten, but about one magnetic run in fifty ended in another state."}, "notes": ["A learned potential took the relaxation's first steps, and DFT finished it. No distortion of lower symmetry was looked for, except any that an order of spins or orbitals brings, so the crystal may be unstable against one.", "The hull is built from a list of measured and predicted phases of these elements, in the same method. Most of those were relaxed by a learned potential and then loosely by DFT, which in a few left the potential's cell as it was.", "In our tests the cohesive energies of 22 transition metals missed by 0.4 eV per atom on average, and a compound carries its elements' errors in proportion.", "The states at the Fermi level are averaged over about 0.1 eV.", "The formation energy is relative to hcp Y (ferromagnetic in r²SCAN, unlike the real metal; the moments lower that metal by about 40 meV per Y atom), hcp Sc (ferromagnetic in r²SCAN, unlike the real metal; the moments lower that metal by about 40 meV per Sc atom), fcc Cu and diamond Ge.", "Our list of phases has no other structure of this formula, so none was compared."], "values": {"formation_energy_eV_per_atom": -0.717, "energy_above_hull_meV_per_atom": 20, "cohesive_energy_eV_per_atom": 4.67, "band_gap_eV": 0.0, "states_at_fermi_level_per_eV_per_atom": 0.29, "unenhanced_sommerfeld_coefficient_mJ_per_K2_per_mol_of_atoms": 0.68, "density_g_per_cm3": 6.35, "volume_Å3_per_atom": 17.7, "magnetic_order": "none", "dimensions_of_bonding": 3, "is_polar": false, "nearest_neighbours_Å": {"Cu–Ge": 2.41, "Sc–Cu": 2.83, "Y–Ge": 3.05}, "neighbours": {"Y": "6 Ge at 3.05 Å, 6 Cu at 3.15 Å and 2 Sc at 3.55 Å", "Sc": "6 Cu at 2.83 Å, 6 Ge at 2.92 Å and 2 Y at 3.55 Å", "Cu": "3 Ge at 2.41 Å, 3 Sc at 2.83 Å and 3 Y at 3.15 Å", "Ge": "3 Cu at 2.41 Å, 3 Sc at 2.92 Å and 3 Y at 3.05 Å"}, "shortest_distances_of_other_pairs_Å": {"Cu–Cu": 3.86}, "lowest_mixture_of_other_formulas": [{"formula": "ScCuGe", "space_group": "P-62m", "share_of_atoms": 0.5, "formation_energy_eV_per_atom": -0.706, "structure_is_from": "the Materials Project"}, {"formula": "YCuGe", "space_group": "P6_3/mmc", "share_of_atoms": 0.5, "formation_energy_eV_per_atom": -0.766, "structure_is_by_analogy": true}], "energy_above_that_mixture_meV_per_atom": 20}, "structure": {"cell": {"a": 4.156, "c": 7.098}, "sites": [["Y", "1a", 0, 0, 0], ["Sc", "1b", 0, 0, 0.5], ["Cu", "2d", "1/3", "2/3", 0.2874], ["Ge", "2d", "1/3", "2/3", 0.7355]], "relaxed_in": "r²SCAN", "before_relaxation": {"source": "a calculated one from the Alexandria database", "space_group": "P-3m1", "cell": {"a": 4.209, "c": 7.023}, "sites": [["Y", "1a", 0, 0, 0], ["Sc", "1b", 0, 0, 0.5], ["Cu", "2d", "1/3", "2/3", 0.2907], ["Ge", "2d", "1/3", "2/3", 0.7346]]}}, "notes_on_the_results": {"notes": ["No lower state came from starting with parallel or opposed spins.", "Its electrons could fill whole bands, but these overlap the next by at least 1.08 eV."]}, "run_times": {"relaxation_and_ground_state": ["The learned potential PET-MAD, first guess at the structure, which DFT may not use (6 atoms): 16 s on 4 vCPUs (AMD EPYC).", "r²SCAN single point, 10 runs: from 7 s (6 atoms, 375 k-points, light settings) to 29 s (12 atoms, 225 k-points, spin-polarised, light settings) on 4 vCPUs, summing to 2.1 min.", "r²SCAN single point, 2 runs (12 atoms, spin-polarised, light settings): 14 s (288 k-points) and 15 s (250 k-points) on 16 vCPUs (AMD EPYC).", "r²SCAN relaxation (6 atoms, 450 k-points, 6 steps): 30 s on 4 vCPUs (AMD EPYC).", "r²SCAN relaxation (6 atoms, 972 k-points, 4 steps): 9 s on 16 vCPUs (AMD EPYC).", "r²SCAN single point with band energies (6 atoms, 450 k-points, bands at 231 k-points): 21 s on 4 vCPUs (Intel Xeon).", "Together these used 23 vCPU-minutes."]}}